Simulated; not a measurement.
{"formula": "Ba2TaN3", "space_group": "C2/c", "property": "core-level binding energy in X-ray photoemission", "of": {"line": "N 1s"}, "method": {"name": "HSE06 without the valence electrons' spin–orbit coupling, with a core electron taken out of one atom in a supercell of 72 atoms, and the valence electrons relaxed (ΔSCF)", "program": "dft", "known_error": "In our tests without moments, this calculation in HSE06 missed 25 measured lines of B to Ti by 0.45 eV on average, mostly on the low side."}, "notes": ["The hole leaves the supercell charged. The DFT code adds 0.31 eV for its periodic images, with the electrons' permittivity of 5.5 to 5.8 that it gives in r²SCAN.", "Counted from the valence band's top, an energy tells as much of that top as of the atom's charge, and a spectrum that is counted from the Fermi level would lie higher.", "The sites of N are numbered as the structure lists them, and a value without a site is the mean over its atoms.", "The energies are the calculation's own, with no measured line to set their scale. In the supercell, the DFT code's search for a lower state of the electrons was off. Satellites, vibrations and surfaces are left out.", "The remaining notes are on the crystal's structure and ground state.", "One of its competing phases is an azide, and r²SCAN makes azides too stable beside N₂. So an azide can seem stable though the real one would release energy by giving off N₂.", "The gap in r²SCAN is typically 20 to 30% too narrow, by our tests."], "structure": {"cell": {"a": 6.171, "b": 11.853, "c": 13.303, "beta": 91.19}, "sites": [["Ba", "8f", 0.2435, 0.1141, 0.4238], ["Ba", "8f", 0.2495, 0.1977, 0.859], ["Ta", "8f", 0.2403, 0.4972, 0.3336], ["N", "4e", 0, 0.0072, 0.25], ["N", "4e", 0, 0.5599, 0.25], ["N", "8f", 0.1911, 0.3428, 0.3713], ["N", "8f", 0.2255, 0.0903, 0.0503]], "relaxed_in": "r²SCAN", "starting_structure": "a calculated one from the Materials Project"}, "values": {"binding_energy_from_the_valence_band_top_eV": 393.77, "binding_energy_from_the_valence_band_top_by_site_eV": {"N1": 394.31, "N2": 394.31, "N3": 393.47, "N4": 393.52}, "counted_from": "the valence band's top"}, "ground_state": {"method": "r²SCAN", "program": "dft", "energy_above_hull_meV_per_atom": 0, "magnetic_order": "none"}, "notes_on_the_results": {"notes": ["The same calculation in plain r²SCAN gives a mean of 394.67 eV. Part of that difference is the core's own, and alike in all of the element's crystals."]}, "run_times": {"this_property": ["HSE06 single point (24 atoms, 12 k-points): 21 s on 16 vCPUs (AMD EPYC).", "r²SCAN DFPT permittivity and Born charges with their ground state (24 atoms, 48 k-points, further k-points of its own for the field's response): 40 s on 16 vCPUs (AMD EPYC).", "pydefect, image-charge correction: 2 s on 4 vCPUs (AMD EPYC).", "HSE06 ΔSCF core-level binding energy from a ground state and a spin-polarised core-hole run, 4 runs (72 atoms, 4 k-points): 25 to 40 min each on 32 vCPUs, summing to 2.0 h.", "r²SCAN single point (24 atoms, 12 k-points): 13 s on 4 vCPUs (AMD EPYC).", "r²SCAN ΔSCF core-level binding energy from a ground state and a spin-polarised core-hole run, 4 runs (72 atoms, 4 k-points): 86 s to 2.0 min each on 16 vCPUs (AMD EPYC), summing to 6.8 min.", "Together these used 67 vCPU-hours."]}}